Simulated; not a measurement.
{"formula": "ScNiIn2", "space_group": "Cmcm", "property": "electric field gradients and quadrupole couplings", "method": {"name": "r²SCAN", "program": "our DFT code", "known_error": "In our tests on 74 crystals, 83 quadrupole couplings of various elements lay typically 10% from the measured ones, and within 25% four times in five, though small ones can be far off."}, "notes": ["The gradients are for atoms at rest. Vzz is the tensor's principal value of largest size. A coupling is the size of eQVzz/h, for the isotope's tabulated quadrupole moment Q (Stone, IAEA, INDC(NDS)-0833, 2021).", "Spin–orbit coupling is left out, which can move the gradients at and beside In. In our tests it moved some heavy elements' by next to nothing, and Bi's in Bi₂Se₃ by over half.", "The gradient at Ni is less sure than the known error says. In our repeats of gradients over 0.3 × 10²¹ V/m² that passed our other checks, our DFT code's and VASP's sizes differed by over a quarter at 17 of 48 sites of Ni and 12 of 44 of Ir, against 4% of all others."], "caution": "Some of these results are doubtful; see the notes after them.", "values": {"sites": {"Sc": {"Vzz_1e21_V_per_m2": -2.48, "asymmetry": 0.85, "isotope": "45Sc", "quadrupole_coupling_size_MHz": 13.2, "highest_NQR_line_MHz": 2.61}, "Ni": {"Vzz_1e21_V_per_m2": 2.22, "asymmetry": 0.83, "isotope": "61Ni", "quadrupole_coupling_size_MHz": 8.69, "highest_NQR_line_MHz": 4.82}, "In": {"Vzz_1e21_V_per_m2": 8.2, "asymmetry": 0.01, "Vzz_axis": "along b", "isotope": "115In", "quadrupole_coupling_size_MHz": 153, "highest_NQR_line_MHz": 25.5}}}, "structure": {"cell": {"a": 4.215, "b": 10.065, "c": 7.154}, "sites": [["Sc", "4c", 0, 0.0679, 0.25], ["Ni", "4c", 0, 0.7918, 0.25], ["In", "8f", 0, 0.3586, 0.0464]], "relaxed_in": "r²SCAN", "starting_structure": "a calculated one from the Alexandria database"}, "ground_state": {"method": "r²SCAN", "program": "our DFT code", "energy_above_hull_meV_per_atom": 14, "magnetic_order": "none"}, "notes_on_the_results": {"notes": ["By Löwdin's projections, In's p orbital along the axis of Vzz holds 0.77 electrons, and the two across it 0.88 each on average. These counts move charge from anions to cations, so they compare only between sites with like neighbours, and to about 0.03 electron. In our tests an imbalance of under 0.2 electron followed the gradient poorly.", "At Sc and Ni, a coarser mesh of k-points may change the gradient by up to a quarter, or by 0.04 × 10²¹ V/m² where it is small.", "Where the asymmetry is near 1, Vzz's sign and axis say little."]}, "run_times": {"this_property": ["Our DFT code, r²SCAN single point with electric field gradients, 2 runs (8 atoms): 14 s (1,344 k-points) and 23 s (2,700 k-points) on 16 vCPUs (AMD EPYC).", "Our DFT code, r²SCAN single point (8 atoms, 600 k-points): 37 s on 4 vCPUs (AMD EPYC).", "Together these used 12 vCPU-minutes."]}}